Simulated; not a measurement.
{"formula": "La3Pt4Ge6", "space_group": "P2_1/m", "property": "relaxed structure and formation energy", "method": {"name": "r²SCAN", "program": "dft", "known_error": "On alloys and other crystals with few anions or none in our tests, it missed measured formation enthalpies by 0.05 eV per atom and volumes by 1.5% on average. Its competing phases and elements may have used any of our builds. Put on one zero, their energies agreed within 0.13 meV per atom in nine of ten, but about one magnetic run in fifty ended in another state."}, "notes": ["A learned potential took the relaxation's first steps, and DFT finished it. No distortion of lower symmetry was looked for, except any that an order of spins or orbitals brings, so the crystal may be unstable against one.", "The values with spin–orbit coupling rest on a further run, with no atom moved. All the others leave it out.", "The hull is built from a list of measured and predicted phases of these elements, in the same method. Most of those were relaxed by a learned potential and then loosely by DFT, which in a few left the potential's cell as it was.", "In our tests the cohesive energies of 22 transition metals missed by 0.4 eV per atom on average, and a compound carries its elements' errors in proportion.", "The states at the Fermi level are averaged over about 0.1 eV.", "A label such as La1 counts that element's sites, in the structure's order.", "The formation energy is relative to double hcp La, fcc Pt and diamond Ge.", "Our list of phases has no other structure of this formula, so none was compared."], "values": {"formation_energy_eV_per_atom": -1.024, "energy_above_hull_meV_per_atom": 0, "cohesive_energy_eV_per_atom": 5.47, "band_gap_eV": 0.0, "states_at_fermi_level_per_eV_per_atom": 0.37, "unenhanced_sommerfeld_coefficient_mJ_per_K2_per_mol_of_atoms": 0.87, "density_g_per_cm3": 10.26, "volume_Å3_per_atom": 20.33, "magnetic_order": "none", "formation_energy_with_spin_orbit_eV_per_atom": -1.015, "band_gap_with_spin_orbit_eV": 0.0, "states_at_fermi_level_with_spin_orbit_per_eV_per_atom": 0.36, "dimensions_of_bonding": 3, "is_polar": false, "nearest_neighbours_Å": {"Pt–Ge": 2.47, "La–Ge": 3.11}, "neighbours": {"La1 and La2": "9 Ge at 3.27 to 3.46 Å, 7 Pt at 3.35 to 3.69 Å and 1 La at 4.04 Å", "La3": "8 Ge at 3.11 to 3.15 Å, 6 Pt (2 at 3.29 and 4 at 3.30 Å) and 2 La at 4.04 Å [1 more Ge at 3.66 Å]", "Pt1 and Pt3": "5 Ge at 2.47 to 2.55 Å and 4 La at 3.35 to 3.44 Å", "Pt2 and Pt4": "5 Ge at 2.51 to 2.77 Å and 5 La at 3.29 to 3.38 Å", "Ge1 and Ge4": "3 Pt at 2.51 to 2.77 Å, 1 Ge at 2.64 Å and 4 La at 3.11 to 3.38 Å [2 more Ge at 3.24 to 3.25 Å]", "Ge2": "3 Pt (1 at 2.51 and 2 at 2.61 Å) and 6 La (2 at 3.14 and 4 at 3.34 Å)", "Ge3 and Ge6": "4 Pt at 2.51 to 2.55 Å, 4 Ge at 3.13 to 3.19 Å and 4 La at 3.27 to 3.34 Å", "Ge5": "3 Pt (1 at 2.47 and 2 at 2.53 Å), 4 Ge (2 at 3.24 and 2 at 3.25 Å) and 4 La at 3.46 Å [1 more La at 3.66 Å]"}, "shortest_distances_of_other_pairs_Å": {"Pt–Pt": 3.92}, "lowest_mixture_of_other_formulas": [{"formula": "LaPtGe2", "space_group": "Cmcm", "share_of_atoms": 0.615, "formation_energy_eV_per_atom": -1.011, "structure_is_by_analogy": true}, {"formula": "LaPt2Ge2", "space_group": "P2_1/c", "share_of_atoms": 0.385, "formation_energy_eV_per_atom": -1.045, "structure_is_from": "the Materials Project"}], "energy_above_that_mixture_meV_per_atom": 0}, "structure": {"cell": {"a": 8.924, "b": 4.477, "c": 13.417, "beta": 99.55}, "sites": [["La", "2e", 0.0706, 0.25, 0.3161], ["La", "2e", 0.587, 0.25, 0.3162], ["La", "2e", 0.7646, 0.25, 0.0583], ["Pt", "2e", 0.1493, 0.25, 0.5856], ["Pt", "2e", 0.4709, 0.25, 0.8746], ["Pt", "2e", 0.6458, 0.25, 0.5948], ["Pt", "2e", 0.9663, 0.25, 0.8744], ["Ge", "2e", 0.12, 0.25, 0.0714], ["Ge", "2e", 0.1941, 0.25, 0.7752], ["Ge", "2e", 0.3764, 0.25, 0.497], ["Ge", "2e", 0.4156, 0.25, 0.0716], ["Ge", "2e", 0.6956, 0.25, 0.7815], ["Ge", "2e", 0.8741, 0.25, 0.5038]], "relaxed_in": "r²SCAN", "before_relaxation": {"source": "a guess, made by putting other elements into another crystal's structure, and relaxing or resizing it with learned potentials", "space_group": "P2_1/m", "cell": {"a": 8.944, "b": 4.469, "c": 13.444, "beta": 99.58}, "sites": [["La", "2e", 0.0732, 0.25, 0.3158], ["La", "2e", 0.5846, 0.25, 0.3158], ["La", "2e", 0.7653, 0.25, 0.0602], ["Pt", "2e", 0.1483, 0.25, 0.5872], ["Pt", "2e", 0.4721, 0.25, 0.8739], ["Pt", "2e", 0.6464, 0.25, 0.5928], ["Pt", "2e", 0.9644, 0.25, 0.8737], ["Ge", "2e", 0.1202, 0.25, 0.0699], ["Ge", "2e", 0.194, 0.25, 0.7758], ["Ge", "2e", 0.3757, 0.25, 0.4982], ["Ge", "2e", 0.4149, 0.25, 0.07], ["Ge", "2e", 0.6948, 0.25, 0.7803], ["Ge", "2e", 0.8743, 0.25, 0.5023]]}}, "notes_on_the_results": {"notes": ["The relaxed crystal is itself among the listed phases, one built by analogy with a form of Y₃Pt₄Ge₆.", "No lower state came from starting with parallel or opposed spins."]}, "run_times": {"relaxation_and_ground_state": ["The learned potential PET-MAD, first guess at the structure, which DFT may not use (26 atoms): 13 s on 4 vCPUs (AMD EPYC).", "r²SCAN single point, 17 runs: from 12 s to 68 s (both of those: 26 atoms, 60 k-points, spin-polarised, light settings) on 16 vCPUs, summing to 9.7 min.", "r²SCAN relaxation (26 atoms, 72 k-points, 5 steps): 79 s on 16 vCPUs (Intel Xeon).", "r²SCAN single point with band energies (26 atoms, 96 k-points, bands at 118 k-points): 53 s on 16 vCPUs (AMD EPYC).", "r²SCAN single point with density of states (26 atoms, 40 k-points, 320-point k-mesh for the density of states): 84 s on 16 vCPUs (Intel Xeon).", "r²SCAN+SOC single point with density of states (26 atoms, 40 k-points, 320-point k-mesh for the density of states): 2.0 min on 16 vCPUs (Intel Xeon).", "Together these used 4.1 vCPU-hours."]}}